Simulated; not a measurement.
{"material": "amorphous Al₁O₁.₂₉N₀.₁₄ on monolayer MoTe₂", "family": "amorphous insulators on monolayer channels", "design": {"channel": "MoTe2", "host": "Al", "guest": null, "share": 0.5, "nitrogen": 0.1}, "what": "one periodic stack of amorphous Al₁O₁.₂₉N₀.₁₄ and monolayer MoTe₂, with two interfaces", "formula": "Al71Mo12H8N11O94Te24", "method": "A stack is periodic, with one perfect trigonal prismatic sheet of 12 formula units between the two faces of a film of the insulator. The film was melted and quenched alone by the learned potential PET-MAD, with every mass set to 25 u, and four hydrogens on each face, which extra anions balance (two H₂O in an oxide). Restraints kept it within 21 Å, the anions apart, and each hydrogen on an anion near its face. That potential, with D3's dispersion, laid the sheet on the film and set the stack's height. Then r²SCAN+rVV10 relaxed its atoms for up to about eight steps at Γ, and r²SCAN at one other k-point lined up the sheet and the film's middle by the potentials at their atoms. The insulator's edges are medians over 6 cells of the glass alone, which PET-MAD quenched and r²SCAN relaxed. They are from PBE0 with 1/ε∞ of exact exchange, in one snapshot of PET-MAD's zero-point and 300 K vibrations. The sheet is cut from the 2H crystal, as r²SCAN+rVV10 relaxes that. Its edges are the free sheet's in HSE06, each moved as spin–orbit coupling moves r²SCAN's. The code is our DFT code, but for the crystal, the spin–orbit shifts and the glass's ε∞, which are VASP's.", "check_against_measurements": {"summary": "This method failed its check, against 20 barriers for holes by photoemission on MoS₂ and WS₂ of one or more layers. A change of insulator was 1.31 eV off (root mean square), where 0.5 was allowed and predicting no change gives 1.28. The values were 1.0 eV off, and the worst, one each of TiO₂ and ZnO, 2.5 eV. Three changes of channel on silica were 0.95 eV off, against 0.57. Six conduction edges by internal photoemission were from 0.4 eV too low to 1.4 eV too high. These figures are from before hydrogen was tethered to the anions in the melt. The channel's gap, which the barrier for electrons subtracts, is unchecked, as are the density, the permittivity and the bonds.", "properties": {}}, "caveats": ["The barriers rest on the dipoles of the film's faces, which the potential and the assumed amount of hydrogen set, and the standard errors leave that out. The potential feels no long-range field, and nothing keeps a film unpolarised. So a stack's barriers are for the film's middle, between faces whose own can differ by 2 eV. An insulator that is grown on a sheet may meet it quite differently, and its screening of the sheet's gap isn't included.", "A stack has a gap if r²SCAN gives it over 0.3 eV at its one k-point. The others are averaged in, and the mean is unsound if they are the majority.", "By our own rule, a cell is partly crystallised if its cations' strongest Bragg peak is over half a perfect crystal's. Glassy ones have 0.15 to 0.4 of it, and some lie between.", "The hybrid's gaps of these glasses can miss those of real films by about 2 eV either way. Silica's is 9.9 eV against a measured 8.9 (Afanas'ev and Stesmans, 2000).", "The quick quench leaves defects in some films, such as molecules of water, or silicon with under four anions."], "this_stack": {"electron_barrier_ev": 1.537, "hole_barrier_ev": 3.57, "r2scan_gap_at_one_k_point_ev": 1.534}, "mean_of_all_stacks": {"electron_barrier_ev": 1.384, "hole_barrier_ev": 3.723, "percent_with_a_gap": 100.0}, "partly_crystallised": false, "strongest_bragg_peak_of_the_cations": 0.206, "closest_pair_across_without_hydrogen": {"atoms": "Te–O", "angstrom": 3.19}, "hydrogens_on_no_anion": 0, "quench_ps": 14.7, "structure_from_learned_potential": {"lattice_angstrom": [[12.271, 0.0, 0.0], [-6.135, 10.627, 0.0], [0.0, 0.0, 26.726]], "sites_fractional": [["Mo", 0.1722, 0.6675, 0.0636], ["Te", 0.8384, 0.334, 0.9957], ["Te", 0.8396, 0.3353, 0.1296], ["Mo", 0.3389, 0.0018, 0.0642], ["Te", 0.0074, 0.6684, 0.9952], ["Te", 0.0054, 0.6688, 0.1301], ["Mo", 0.1725, 0.1683, 0.0621], ["Te", 0.8387, 0.8342, 0.9954], ["Te", 0.8394, 0.835, 0.1299], ["Mo", 0.3394, 0.5011, 0.0632], ["Te", 0.0055, 0.1676, 0.995], ["Te", 0.0062, 0.1682, 0.1294], ["Mo", 0.507, 0.8346, 0.0644], ["Te", 0.1736, 0.5019, 0.9957], ["Te", 0.1721, 0.5001, 0.1301], ["Mo", 0.5058, 0.3338, 0.0634], ["Te", 0.1727, 0.9997, 0.9957], ["Te", 0.1701, 0.0022, 0.1295], ["Mo", 0.6728, 0.6682, 0.0631], ["Te", 0.3407, 0.3349, 0.9957], ["Te", 0.3384, 0.3334, 0.1298], ["Mo", 0.8392, 0.0012, 0.0628], ["Te", 0.5055, 0.6683, 0.9962], ["Te", 0.5061, 0.6669, 0.1307], ["Mo", 0.6716, 0.1676, 0.0633], ["Te", 0.3407, 0.8353, 0.9985], ["Te", 0.3389, 0.834, 0.1311], ["Mo", 0.8402, 0.5021, 0.0626], ["Te", 0.5046, 0.1669, 0.9961], ["Te", 0.5059, 0.1681, 0.1312], ["Mo", 0.0053, 0.8342, 0.0626], ["Te", 0.6718, 0.5007, 0.9958], ["Te", 0.6734, 0.5014, 0.1298], ["Mo", 0.0061, 0.3349, 0.0625], ["Te", 0.6712, 0.0003, 0.9962], ["Te", 0.6738, 0.0022, 0.1306], ["Al", 0.5844, 0.3677, 0.6629], ["O", 0.6241, 0.2245, 0.4115], ["O", 0.8586, 0.3021, 0.448], ["O", 0.1596, 0.1999, 0.7214], ["O", 0.0154, 0.1887, 0.6092], ["O", 0.6309, 0.2748, 0.7868], ["O", 0.96, 0.9489, 0.4679], ["O", 0.2024, 0.1568, 0.6257], ["O", 0.2768, 0.8305, 0.6473], ["O", 0.6446, 0.5235, 0.5204], ["Al", 0.4348, 0.5307, 0.7599], ["O", 0.7926, 0.7045, 0.5924], ["O", 0.3385, 0.5548, 0.8054], ["O", 0.6394, 0.0772, 0.4842], ["O", 0.829, 0.8972, 0.3922], ["O", 0.1414, 0.6529, 0.4642], ["O", 0.5046, 0.5341, 0.6031], ["Al", 0.6532, 0.6321, 0.6288], ["N", 0.2869, 0.314, 0.4505], ["O", 0.8761, 0.1436, 0.5119], ["O", 0.6384, 0.7637, 0.645], ["O", 0.2791, 0.8004, 0.8896], ["Al", 0.5872, 0.3969, 0.8124], ["Al", 0.424, 0.8455, 0.3424], ["N", 0.0288, 0.9925, 0.7835], ["Al", 0.1159, 0.077, 0.6766], ["O", 0.21, 0.0113, 0.6954], ["O", 0.3086, 0.1551, 0.7763], ["O", 0.21, 0.8801, 0.4089], ["Al", 0.8536, 0.6859, 0.84], ["O", 0.5514, 0.3325, 0.5971], ["Al", 0.0709, 0.9461, 0.8471], ["O", 0.9229, 0.7497, 0.5025], ["Al", 0.1799, 0.2656, 0.588], ["Al", 0.3196, 0.6815, 0.7817], ["O", 0.4227, 0.0109, 0.728], ["O", 0.8002, 0.1183, 0.6756], ["O", 0.5456, 0.4177, 0.4285], ["Al", 0.4617, 0.7118, 0.4083], ["N", 0.1212, 0.6175, 0.254], ["O", 0.4072, 0.0723, 0.4537], ["Al", 0.0548, 0.1528, 0.7743], ["O", 0.1852, 0.8863, 0.5501], ["Al", 0.7192, 0.6171, 0.7354], ["Al", 0.0113, 0.5948, 0.3067], ["N", 0.9464, 0.9681, 0.672], ["O", 0.4078, 0.0983, 0.6276], ["O", 0.6452, 0.2645, 0.6639], ["O", 0.1102, 0.6307, 0.5767], ["O", 0.3473, 0.8021, 0.2868], ["Al", 0.0394, 0.5336, 0.8329], ["Al", 0.5635, 0.1862, 0.5978], ["Al", 0.6765, 0.3923, 0.4329], ["Al", 0.7824, 0.251, 0.6563], ["Al", 0.5074, 0.1523, 0.3604], ["Al", 0.0808, 0.8468, 0.3691], ["N", 0.4108, 0.7258, 0.7219], ["O", 0.5603, 0.9102, 0.6726], ["N", 0.2065, 0.0458, 0.4866], ["Al", 0.0991, 0.7476, 0.7932], ["O", 0.0874, 0.7664, 0.3142], ["O", 0.1288, 0.4932, 0.8686], ["O", 0.325, 0.4352, 0.7151], ["Al", 0.9632, 0.4824, 0.581], ["N", 0.147, 0.4294, 0.4375], ["O", 0.9506, 0.5656, 0.7076], ["O", 0.6971, 0.6888, 0.4464], ["O", 0.4385, 0.5688, 0.4289], ["Al", 0.7325, 0.0771, 0.5497], ["Al", 0.591, 0.7768, 0.7069], ["O", 0.9241, 0.3923, 0.6343], ["Al", 0.2713, 0.7972, 0.4404], ["Al", 0.0115, 0.4728, 0.6881], ["O", 0.0196, 0.1774, 0.4107], ["O", 0.1077, 0.2109, 0.5252], ["O", 0.8408, 0.3155, 0.7217], ["O", 0.938, 0.7379, 0.3985], ["O", 0.593, 0.2603, 0.3123], ["Al", 0.2086, 0.4243, 0.8424], ["Al", 0.9868, 0.296, 0.4791], ["O", 0.4397, 0.0693, 0.8343], ["O", 0.7374, 0.8948, 0.7364], ["O", 0.6606, 0.5283, 0.6744], ["O", 0.9172, 0.3996, 0.8035], ["O", 0.1812, 0.5689, 0.6701], ["O", 0.4765, 0.1073, 0.5417], ["Al", 0.6897, 0.907, 0.3927], ["O", 0.2867, 0.3447, 0.3565], ["Al", 0.7304, 0.1631, 0.4267], ["O", 0.7359, 0.0622, 0.3867], ["Al", 0.3365, 0.2882, 0.7337], ["Al", 0.5664, 0.5576, 0.4667], ["O", 0.6678, 0.3172, 0.495], ["O", 0.4002, 0.8433, 0.7987], ["O", 0.2047, 0.0983, 0.8726], ["Al", 0.5656, 0.8421, 0.6138], ["Al", 0.3937, 0.3229, 0.4021], ["Al", 0.8059, 0.6201, 0.5372], ["Al", 0.4803, 0.9026, 0.7348], ["O", 0.9703, 0.6345, 0.8305], ["O", 0.8631, 0.4922, 0.2843], ["Al", 0.2082, 0.4355, 0.6784], ["N", 0.9904, 0.4169, 0.5243], ["O", 0.9436, 0.8214, 0.8753], ["Al", 0.958, 0.0856, 0.5503], ["Al", 0.3649, 0.2182, 0.6163], ["O", 0.2196, 0.9122, 0.2299], ["Al", 0.2445, 0.206, 0.5026], ["O", 0.0245, 0.5622, 0.372], ["O", 0.2701, 0.3483, 0.8774], ["Al", 0.3228, 0.9988, 0.5143], ["Al", 0.0531, 0.9146, 0.5135], ["Al", 0.3739, 0.5517, 0.5764], ["Al", 0.975, 0.7123, 0.6922], ["Al", 0.9021, 0.5807, 0.4025], ["Al", 0.7884, 0.3899, 0.764], ["Al", 0.2642, 0.0471, 0.4208], ["O", 0.707, 0.1786, 0.5908], ["Al", 0.854, 0.7911, 0.4438], ["O", 0.7043, 0.5387, 0.8563], ["N", 0.1895, 0.9056, 0.8199], ["O", 0.2739, 0.5546, 0.5251], ["O", 0.5709, 0.8379, 0.4486], ["O", 0.8121, 0.7352, 0.7849], ["O", 0.8445, 0.7373, 0.6966], ["Al", 0.5016, 0.4256, 0.5555], ["O", 0.2435, 0.4212, 0.6144], ["Al", 0.758, 0.048, 0.7358], ["Al", 0.3317, 0.9051, 0.8404], ["O", 0.3773, 0.1796, 0.379], ["O", 0.0661, 0.3737, 0.7137], ["Al", 0.3595, 0.1615, 0.8395], ["O", 0.0767, 0.8076, 0.7383], ["Al", 0.534, 0.1133, 0.7786], ["N", 0.3155, 0.7142, 0.3943], ["Al", 0.9652, 0.3058, 0.7661], ["O", 0.0254, 0.7797, 0.6318], ["O", 0.5848, 0.6448, 0.7387], ["O", 0.6224, 0.0367, 0.7634], ["O", 0.8439, 0.504, 0.557], ["O", 0.724, 0.4913, 0.7664], ["Al", 0.1531, 0.7832, 0.5989], ["Al", 0.526, 0.9095, 0.4941], ["Al", 0.9824, 0.022, 0.4086], ["O", 0.9911, 0.9576, 0.5668], ["N", 0.3417, 0.2857, 0.5577], ["O", 0.4423, 0.515, 0.5162], ["O", 0.4227, 0.2896, 0.6796], ["O", 0.8024, 0.0026, 0.5871], ["Al", 0.3313, 0.9878, 0.6736], ["Al", 0.1547, 0.5699, 0.4094], ["Al", 0.8814, 0.8756, 0.7409], ["O", 0.4682, 0.4092, 0.7744], ["O", 0.4613, 0.9965, 0.3577], ["O", 0.7562, 0.4695, 0.374], ["O", 0.3664, 0.8693, 0.4935], ["Al", 0.1397, 0.5685, 0.5182], ["O", 0.1595, 0.6418, 0.7878], ["O", 0.1063, 0.0009, 0.3804], ["O", 0.4774, 0.3062, 0.859], ["O", 0.5829, 0.9187, 0.5556], ["Al", 0.8388, 0.4035, 0.4996], ["Al", 0.8901, 0.0683, 0.6424], ["Al", 0.322, 0.7116, 0.6615], ["Al", 0.7297, 0.3966, 0.3166], ["O", 0.9013, 0.1395, 0.7665], ["O", 0.4082, 0.7005, 0.609], ["Al", 0.1767, 0.986, 0.7611], ["Al", 0.2137, 0.7978, 0.2684], ["Al", 0.9236, 0.8494, 0.6188], ["O", 0.5501, 0.8075, 0.3561], ["Al", 0.3099, 0.4751, 0.4728], ["Al", 0.5515, 0.1625, 0.4825], ["O", 0.0962, 0.3012, 0.8033], ["O", 0.8336, 0.5141, 0.4586], ["Al", 0.167, 0.3065, 0.4069], ["H", 0.273, 0.3095, 0.3235], ["H", 0.0697, 0.5768, 0.2228], ["H", 0.3025, 0.9774, 0.2208], ["H", 0.1894, 0.5939, 0.2559], ["H", 0.3567, 0.3665, 0.8752], ["H", 0.6764, 0.5225, 0.8908], ["H", 0.315, 0.7485, 0.8973], ["H", 0.2014, 0.1743, 0.8825]]}, "structure_after_r2scan": {"lattice_angstrom": [[12.271, 0.0, 0.0], [-6.135, 10.627, 0.0], [0.0, 0.0, 26.726]], "sites_fractional": [["Mo", 0.231, 0.7291, 0.062], ["Te", 0.8975, 0.3946, 0.9941], ["Te", 0.9, 0.3964, 0.1286], ["Mo", 0.4003, 0.064, 0.0633], ["Te", 0.0656, 0.7293, 0.9938], ["Te", 0.0637, 0.7287, 0.1288], ["Mo", 0.2312, 0.2302, 0.0611], ["Te", 0.8981, 0.8963, 0.9948], ["Te", 0.8984, 0.8956, 0.1294], ["Mo", 0.4003, 0.5631, 0.0621], ["Te", 0.064, 0.2278, 0.9935], ["Te", 0.066, 0.2302, 0.1289], ["Mo", 0.5667, 0.8948, 0.0634], ["Te", 0.2336, 0.5634, 0.9946], ["Te", 0.2315, 0.5613, 0.1284], ["Mo", 0.5652, 0.3939, 0.0623], ["Te", 0.2332, 0.0615, 0.9956], ["Te", 0.2303, 0.0642, 0.1286], ["Mo", 0.7311, 0.7293, 0.0621], ["Te", 0.4004, 0.3966, 0.9946], ["Te", 0.398, 0.3946, 0.129], ["Mo", 0.8993, 0.0633, 0.0623], ["Te", 0.5654, 0.73, 0.9948], ["Te", 0.5656, 0.7276, 0.1303], ["Mo", 0.731, 0.2289, 0.0624], ["Te", 0.4018, 0.8979, 0.9967], ["Te", 0.3982, 0.8946, 0.13], ["Mo", 0.8994, 0.5626, 0.0613], ["Te", 0.5648, 0.2281, 0.9947], ["Te", 0.5661, 0.2295, 0.1305], ["Mo", 0.0641, 0.8944, 0.0619], ["Te", 0.731, 0.5621, 0.9951], ["Te", 0.7326, 0.562, 0.1289], ["Mo", 0.0652, 0.3947, 0.0609], ["Te", 0.7312, 0.0616, 0.9955], ["Te", 0.733, 0.0632, 0.13], ["Al", 0.5728, 0.3534, 0.6636], ["O", 0.6127, 0.2152, 0.4107], ["O", 0.8463, 0.2881, 0.447], ["O", 0.1486, 0.186, 0.722], ["O", 0.0025, 0.173, 0.6096], ["O", 0.6185, 0.2596, 0.787], ["O", 0.9447, 0.9389, 0.4722], ["O", 0.1921, 0.1448, 0.6263], ["O", 0.2648, 0.816, 0.6474], ["O", 0.6343, 0.5106, 0.5202], ["Al", 0.423, 0.5165, 0.7602], ["O", 0.7809, 0.6894, 0.5927], ["O", 0.3268, 0.5398, 0.806], ["O", 0.6275, 0.0659, 0.4831], ["O", 0.8189, 0.8901, 0.3947], ["O", 0.1314, 0.6431, 0.4632], ["O", 0.4928, 0.5212, 0.6026], ["Al", 0.6408, 0.6179, 0.6286], ["N", 0.2753, 0.3023, 0.4504], ["O", 0.8625, 0.1276, 0.5124], ["O", 0.6271, 0.7499, 0.6451], ["O", 0.2672, 0.7886, 0.8919], ["Al", 0.5748, 0.3823, 0.8123], ["Al", 0.4139, 0.8378, 0.3418], ["N", 0.0166, 0.9772, 0.7833], ["Al", 0.1042, 0.0638, 0.6767], ["O", 0.1969, 0.9963, 0.6954], ["O", 0.298, 0.1401, 0.7759], ["O", 0.199, 0.8734, 0.4083], ["Al", 0.8399, 0.6702, 0.8399], ["O", 0.539, 0.3187, 0.5977], ["Al", 0.0576, 0.9308, 0.8471], ["O", 0.9127, 0.7374, 0.5032], ["Al", 0.1671, 0.2514, 0.5884], ["Al", 0.3068, 0.6658, 0.7826], ["O", 0.4089, 0.9954, 0.7284], ["O", 0.7866, 0.1029, 0.6758], ["O", 0.5343, 0.4075, 0.4279], ["Al", 0.4508, 0.7024, 0.4074], ["N", 0.1089, 0.6196, 0.2524], ["O", 0.3962, 0.0679, 0.4549], ["Al", 0.0427, 0.1379, 0.7747], ["O", 0.1752, 0.8739, 0.5508], ["Al", 0.708, 0.6028, 0.7349], ["Al", 0.9998, 0.5948, 0.3055], ["N", 0.9346, 0.9545, 0.6732], ["O", 0.3957, 0.0847, 0.628], ["O", 0.6333, 0.2498, 0.6639], ["O", 0.0993, 0.6163, 0.5754], ["O", 0.3342, 0.7951, 0.2869], ["Al", 0.026, 0.5175, 0.8344], ["Al", 0.5524, 0.1726, 0.5987], ["Al", 0.666, 0.3823, 0.4326], ["Al", 0.7711, 0.2367, 0.6566], ["Al", 0.496, 0.1445, 0.3597], ["Al", 0.068, 0.8427, 0.37], ["N", 0.3988, 0.7105, 0.7225], ["O", 0.5455, 0.8939, 0.6724], ["N", 0.1931, 0.0329, 0.4878], ["Al", 0.0857, 0.7312, 0.7938], ["O", 0.0754, 0.7657, 0.3144], ["O", 0.115, 0.476, 0.8695], ["O", 0.3132, 0.4211, 0.7154], ["Al", 0.953, 0.4665, 0.5801], ["N", 0.1407, 0.4244, 0.4358], ["O", 0.9394, 0.5508, 0.7073], ["O", 0.6865, 0.6798, 0.448], ["O", 0.4289, 0.5601, 0.4283], ["Al", 0.7211, 0.063, 0.5501], ["Al", 0.5782, 0.7621, 0.7071], ["O", 0.9128, 0.377, 0.6339], ["Al", 0.2598, 0.7889, 0.4395], ["Al", 0.0, 0.4583, 0.6878], ["O", 0.0057, 0.1721, 0.4199], ["O", 0.0955, 0.1956, 0.5262], ["O", 0.8285, 0.3008, 0.7217], ["O", 0.9271, 0.7308, 0.3999], ["O", 0.5809, 0.2563, 0.3128], ["Al", 0.1965, 0.4088, 0.8434], ["Al", 0.9727, 0.2765, 0.4768], ["O", 0.4263, 0.0539, 0.8346], ["O", 0.7244, 0.8801, 0.7366], ["O", 0.6483, 0.5144, 0.6741], ["O", 0.9044, 0.3845, 0.8037], ["O", 0.1704, 0.5554, 0.6697], ["O", 0.4668, 0.0943, 0.5424], ["Al", 0.6785, 0.8975, 0.3927], ["O", 0.2701, 0.3285, 0.3564], ["Al", 0.7168, 0.152, 0.4251], ["O", 0.7268, 0.0528, 0.3855], ["Al", 0.3248, 0.274, 0.7341], ["Al", 0.5557, 0.5465, 0.4667], ["O", 0.658, 0.3066, 0.4946], ["O", 0.3862, 0.8276, 0.7992], ["O", 0.1909, 0.0838, 0.8712], ["Al", 0.5552, 0.8288, 0.6134], ["Al", 0.3819, 0.3122, 0.4015], ["Al", 0.7957, 0.6065, 0.5375], ["Al", 0.467, 0.8872, 0.7355], ["O", 0.9569, 0.6186, 0.8311], ["O", 0.8507, 0.4924, 0.2842], ["Al", 0.1966, 0.4217, 0.6787], ["N", 0.9798, 0.4012, 0.523], ["O", 0.9288, 0.8064, 0.8746], ["Al", 0.9453, 0.0688, 0.5504], ["Al", 0.3543, 0.2062, 0.6164], ["O", 0.2156, 0.9219, 0.2339], ["Al", 0.233, 0.194, 0.503], ["O", 0.0152, 0.5574, 0.3705], ["O", 0.2583, 0.3322, 0.8777], ["Al", 0.3116, 0.9887, 0.5148], ["Al", 0.0422, 0.9016, 0.5158], ["Al", 0.3614, 0.5377, 0.5764], ["Al", 0.9646, 0.6975, 0.6923], ["Al", 0.8922, 0.5732, 0.4022], ["Al", 0.7757, 0.3741, 0.7642], ["Al", 0.2529, 0.0393, 0.4221], ["O", 0.6955, 0.1644, 0.5912], ["Al", 0.8433, 0.7817, 0.446], ["O", 0.6899, 0.5238, 0.8553], ["N", 0.1764, 0.8898, 0.8202], ["O", 0.2624, 0.5411, 0.5247], ["O", 0.5603, 0.8286, 0.4478], ["O", 0.8007, 0.7197, 0.7841], ["O", 0.8344, 0.7235, 0.6958], ["Al", 0.4911, 0.413, 0.5551], ["O", 0.2317, 0.4075, 0.6145], ["Al", 0.7452, 0.0334, 0.7364], ["Al", 0.3192, 0.8897, 0.8418], ["O", 0.3642, 0.1681, 0.3787], ["O", 0.0549, 0.3606, 0.7142], ["Al", 0.3469, 0.1468, 0.8395], ["O", 0.066, 0.7924, 0.7385], ["Al", 0.5207, 0.098, 0.7791], ["N", 0.3064, 0.7081, 0.3933], ["Al", 0.9539, 0.292, 0.7668], ["O", 0.0145, 0.7644, 0.6319], ["O", 0.5731, 0.6302, 0.7387], ["O", 0.6089, 0.0213, 0.7637], ["O", 0.8352, 0.4911, 0.5563], ["O", 0.7113, 0.4755, 0.7655], ["Al", 0.1417, 0.7677, 0.5987], ["Al", 0.5149, 0.8996, 0.4935], ["Al", 0.9684, 0.0152, 0.4138], ["O", 0.9794, 0.9421, 0.5692], ["N", 0.3306, 0.2737, 0.5578], ["O", 0.432, 0.5025, 0.5154], ["O", 0.4112, 0.2756, 0.68], ["O", 0.7892, 0.9867, 0.5876], ["Al", 0.3188, 0.9734, 0.6737], ["Al", 0.1457, 0.5628, 0.4077], ["Al", 0.8698, 0.8615, 0.7409], ["O", 0.4556, 0.3944, 0.7746], ["O", 0.4534, 0.9891, 0.3581], ["O", 0.7456, 0.4622, 0.374], ["O", 0.356, 0.8611, 0.4922], ["Al", 0.1277, 0.5537, 0.5163], ["O", 0.1464, 0.6259, 0.7888], ["O", 0.0922, 0.996, 0.3842], ["O", 0.4655, 0.2911, 0.8587], ["O", 0.5712, 0.9056, 0.555], ["Al", 0.8296, 0.3904, 0.4985], ["Al", 0.8772, 0.053, 0.6429], ["Al", 0.312, 0.6983, 0.6617], ["Al", 0.7174, 0.3934, 0.3156], ["O", 0.8892, 0.1256, 0.7665], ["O", 0.3974, 0.6871, 0.6088], ["Al", 0.1651, 0.9706, 0.7612], ["Al", 0.2041, 0.7994, 0.2686], ["Al", 0.9106, 0.8327, 0.621], ["O", 0.5402, 0.7984, 0.3553], ["Al", 0.3001, 0.4656, 0.472], ["Al", 0.5411, 0.1522, 0.4832], ["O", 0.0843, 0.2864, 0.8037], ["O", 0.825, 0.5023, 0.458], ["Al", 0.1554, 0.2973, 0.4076], ["H", 0.257, 0.2976, 0.3226], ["H", 0.057, 0.581, 0.2209], ["H", 0.2983, 0.9842, 0.2232], ["H", 0.1777, 0.5967, 0.2534], ["H", 0.3456, 0.3524, 0.8767], ["H", 0.6632, 0.509, 0.89], ["H", 0.3065, 0.7424, 0.9033], ["H", 0.1884, 0.1597, 0.882]]}, "definitions": "The barrier for holes is the channel's valence edge less the insulator's, and that for electrons is the insulator's conduction edge less the channel's. By our own rule, the glass's valence edge passes over one filled level for every 20 anions, which in oxides usually puts it 0.2 to 0.7 eV under the highest, and with nitrogen can put it further. Its conduction edge passes over up to as many empty levels that are spread over fewer than ten atoms.", "run_times": ["r²SCAN and HSE06 on the channel in our DFT code, 2 runs (3 to 12 atoms): 17 to 235 s each on 16 vCPUs (AMD EPYC, Intel Xeon).", "melt, quench and vibrations of the glass with PET-MAD, 6 runs (124 atoms): 1,336 to 3,092 s each on 4 vCPUs (AMD EPYC, Intel Xeon).", "r²SCAN relaxation of the glass in our DFT code, 6 runs (124 atoms): 96 to 401 s each on 16 vCPUs (AMD EPYC, Intel Xeon).", "levels of the glass in our DFT code, once with HSE06 and twice with dielectric-dependent PBE0, 6 runs (124 atoms): 102 to 258 s each on 16 vCPUs (AMD EPYC, Intel Xeon).", "melt and quench of the film with PET-MAD, 16 runs (184 atoms): 1,417 to 3,741 s each on 4 vCPUs (AMD EPYC, Intel Xeon).", "relaxation of the sheet on the film with PET-MAD and D3, 16 runs (220 atoms): 373 to 1,086 s each on 4 vCPUs (AMD EPYC, Intel Xeon).", "r²SCAN+rVV10 relaxation of the stack in our DFT code, 16 runs (220 atoms): 95 to 338 s each on 16 vCPUs (AMD EPYC, Intel Xeon)."]}